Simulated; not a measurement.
{"formula": "Mg2Ga2Se3S2", "space_group": "P-3m1", "property": "phonon spectrum", "method": {"name": "harmonic phonons by finite displacements in r²SCAN+rVV10", "program": "The DFT code for the forces and phonopy 4.13 for the interpolation, with our own scripts for the force constants and sums", "known_error": "In our tests of r²SCAN on insulators without moments, the highest optical frequency at Γ, without any longitudinal shift, was typically 1.3% from the measured one (91 crystals) and the entropy at 298 K 1.2% (62), with nine in ten within about 6 and 4%, but one soft polar mode was 30% too low."}, "notes": ["The force constants are from frozen waves at 4 distinct wavevectors, on a superlattice that is at least 7 Å across.", "The LO–TO splitting is from Born charges and ε∞ found by perturbation theory with r²SCAN.", "The sums over the modes are given whether or not the crystal survives to each temperature, and leave out anharmonicity and thermal expansion.", "An instability between the calculated wavevectors could be missed, as could a weak one to a uniform strain.", "The Debye temperature is that of a Debye spectrum with the same mean frequency, and can lie far from the usual one, which rests on the sound waves.", "The dispersion's lines are in the reciprocal axes of the conventional cell, and run from Γ up to the wave that doubles the primitive cell. A point with * is interpolated, which is least sure for the lowest branches, and can make a real mode imaginary. At ζ = 0 the longitudinal modes have their shift for that direction. On a superlattice under 10 Å across, a low mode with * can be off by half or more, as one was in our test of HfVGe.", "The remaining notes are on the crystal's structure and ground state.", "The gap in r²SCAN+rVV10 is typically 20 to 30% too narrow, by our tests."], "caution": "Some of these results are doubtful; see the notes after them.", "values": {"has_imaginary_modes": false, "highest_frequency_cm-1": 454, "optical_frequencies_at_gamma_cm-1": [35, 35, 51, 51, 74, 101, 101, 124, 124, 134, 202, 202, 202, 202, 220, 221, 260, 260, 262, 262, 299, 322, 426, 454], "frequencies_at_zone_boundary_cm-1": {"A": [15, 15, 28, 29, 29, 52, 52, 65, 101, 101, 124, 124, 136, 202, 202, 202, 202, 220, 228, 260, 260, 262, 262, 317, 322, 454, 454], "L": [79, 81, 91, 92, 99, 104, 120, 124, 137, 138, 140, 168, 197, 198, 199, 209, 215, 228, 234, 261, 270, 270, 271, 280, 322, 405, 408], "M": [80, 80, 88, 92, 101, 106, 118, 124, 138, 138, 140, 168, 197, 197, 199, 208, 215, 231, 232, 262, 269, 270, 271, 280, 322, 405, 408]}, "dispersion_cm-1": {"(ζ, 0, 0)": {"ζ = 0": [0, 0, 0, 35, 35, 51, 52, 74, 101, 101, 124, 127, 134, 202, 202, 202, 217, 220, 221, 260, 262, 262, 299, 322, 322, 426, 454], "ζ = 1/4*": [56, 57, 61, 65, 80, 91, 105, 106, 123, 135, 135, 166, 186, 200, 201, 203, 208, 226, 238, 252, 262, 270, 274, 294, 330, 416, 420], "ζ = 1/2": [80, 80, 88, 92, 101, 106, 118, 124, 138, 138, 140, 168, 197, 197, 199, 208, 215, 231, 232, 262, 269, 270, 271, 280, 322, 405, 408]}, "(ζ, ζ, 0)": {"ζ = 0": [0, 0, 0, 35, 35, 51, 52, 74, 101, 101, 124, 127, 134, 202, 202, 202, 217, 220, 221, 260, 262, 262, 299, 322, 322, 426, 454], "ζ = 1/3*": [88, 88, 90, 90, 123, 123, 127, 135, 137, 166, 177, 177, 184, 205, 205, 214, 214, 214, 215, 252, 252, 272, 272, 287, 307, 404, 404], "ζ = 1/2": [80, 80, 88, 92, 101, 106, 118, 124, 138, 138, 140, 168, 197, 197, 199, 208, 215, 231, 232, 262, 269, 270, 271, 280, 322, 405, 408]}, "(0, 0, ζ)": {"ζ = 0": [0, 0, 0, 35, 35, 51, 51, 74, 101, 101, 124, 124, 134, 202, 202, 202, 202, 221, 228, 260, 260, 262, 262, 317, 322, 454, 454], "ζ = 1/4*": [10, 10, 19, 32, 32, 52, 52, 70, 101, 101, 124, 124, 135, 202, 202, 202, 202, 220, 228, 260, 260, 262, 262, 317, 322, 454, 454], "ζ = 1/2": [15, 15, 28, 29, 29, 52, 52, 65, 101, 101, 124, 124, 136, 202, 202, 202, 202, 220, 228, 260, 260, 262, 262, 317, 322, 454, 454]}}, "density_of_states": {"bin_width_cm-1": 25, "percent_of_modes": [0, 2, 6, 12, 10, 10, 4, 6, 15, 6, 11, 6, 3, 1, 0, 0, 7, 1, 0]}, "mean_frequency_cm-1": 194, "mean_frequency_by_element_cm-1": {"Mg": 228, "Ga": 179, "Se": 147, "S": 249}, "debye_temperature_of_the_mean_frequency_K": 373, "widest_gap_cm-1": 73, "branch_groups": [{"branches": 19, "range_cm-1": [0, 240], "kinetic_energy_percent": {"Se": 46, "Ga": 27, "S": 14, "Mg": 13}}, {"branches": 6, "range_cm-1": [247, 331], "kinetic_energy_percent": {"Mg": 59, "S": 32}}, {"branches": 2, "range_cm-1": [404, 454], "kinetic_energy_percent": {"S": 74, "Ga": 25}}], "zero_point_energy_meV_per_atom": 36.2, "vibrational_free_energy_meV_per_atom": {"50 K": 36, "100 K": 32, "200 K": 15, "298 K": -12, "600 K": -138, "1000 K": -364}, "vibrational_entropy_J_per_K_mol_atoms": {"50 K": 3.0, "100 K": 10.0, "200 K": 22.3, "298 K": 31.0, "600 K": 47.7, "1000 K": 60.2}, "isochoric_heat_capacity_J_per_K_mol_atoms": {"50 K": 6.2, "100 K": 14.1, "200 K": 20.8, "298 K": 22.9, "600 K": 24.4, "1000 K": 24.7}, "isochoric_specific_heat_at_298_K_J_per_g_K": 0.421, "mean_on_site_force_constant_N_per_m": {"Mg": 82, "Ga": 171, "Se": 117, "S": 142}, "rms_displacement_along_one_axis_at_298_K_Å": {"Mg": 0.111, "Ga": 0.102, "Se": 0.097, "S": 0.104}, "rms_displacement_along_one_axis_at_0_K_Å": {"Mg": 0.061, "Ga": 0.044, "Se": 0.043, "S": 0.053}, "rms_displacement_by_axis_at_298_K_Å": {"Mg": {"c": 0.113, "perpendicular to c": 0.109}, "Ga": {"c": 0.105, "perpendicular to c": 0.1}, "Se": {"c": 0.101, "perpendicular to c": 0.096}, "S": {"c": 0.1, "perpendicular to c": 0.106}}}, "structure": {"cell": {"a": 3.82, "c": 15.666}, "sites": [["Mg", "2d", "1/3", "2/3", 0.1025], ["Ga", "2d", "1/3", "2/3", 0.6757], ["Se", "1a", 0, 0, 0], ["Se", "2d", "1/3", "2/3", 0.3948], ["S", "2d", "1/3", "2/3", 0.8153]], "relaxed_in": "r²SCAN+rVV10", "starting_structure": "a calculated one, made by putting other elements into a structure from the Materials Project or the Crystallography Open Database and relaxing it with the learned potential PET-OMat"}, "ground_state": {"method": "r²SCAN+rVV10", "program": "dft", "energy_above_hull_meV_per_atom": 4, "magnetic_order": "none"}, "notes_on_the_results": {"notes": ["The optical frequencies at Γ are without the shift of the longitudinal modes, which takes none above the highest.", "The zone's boundary is listed only where a wave doubles the cell. The softest mode there has 48% of its kinetic energy on Se, 26% on Ga, 15% on S and 12% on Mg, and moves the atoms mostly perpendicular to c.", "The displacements are rough, since they rest on long waves that slide layers, chains or molecules past one another."]}, "run_times": {"this_property": ["r²SCAN+rVV10 single point (9 atoms, 128 k-points): 12 s on 4 vCPUs (AMD EPYC).", "r²SCAN+rVV10 single point, 36 runs: from 9 s (9 atoms, 128 k-points) to 37 s (18 atoms, 64 k-points) on 16 vCPUs, summing to 11 min.", "r²SCAN DFPT permittivity and Born charges with their ground state (9 atoms, 144 k-points, 432-point k-mesh for the density and further k-points of its own for the field's response): 44 s on 16 vCPUs (AMD EPYC).", "phonopy, phonon spectrum and thermal properties from given force constants (9 atoms): 2 s on 4 vCPUs (AMD EPYC).", "phonopy, phonon density of states from given force constants (9 atoms): 2 s on 4 vCPUs (AMD EPYC).", "phonopy, phonon dispersion from given force constants (9 atoms): 1 s on 4 vCPUs (AMD EPYC).", "Together these used 3.2 vCPU-hours."]}}